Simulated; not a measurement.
{"formula": "DyBi2O4Cl", "space_group": "P4/mmm", "property": "band gap under pressure", "method": {"name": "r²SCAN, from cells of slightly less and more volume with the shape and atoms relaxed, at 0 K", "program": "our DFT code", "known_error": "In our tests of r²SCAN on nine mostly stiff crystals without moments, the gap's dE/d ln V was on average 1.0 eV from the measured one and its dE/dP 7 meV per GPa, though a soft crystal's error per GPa can be many times that; none of those tests used our PAW files with 4f in the core."}, "notes": ["With 4f held in the core, the band edges are those of the other electrons, and the real crystal may have a 4f level between them.", "The slopes leave out spin–orbit coupling, which can change them.", "The remaining notes are on the crystal's structure and ground state.", "Dy is calculated as trivalent, with its 4f electrons held in the core, so their moment and levels are left out. Its PAW file is pslibrary's, regenerated with an added f projector that was set by agreement with VASP.", "The gap in r²SCAN is typically 20 to 30% too narrow, by our tests.", "With spin–orbit coupling a gap in r²SCAN is usually too narrow, so it needn't be nearer the real one than the gap without.", "The ground state's values with spin–orbit coupling are our DFT code's without it, plus the changes that VASP finds in r²SCAN, since our DFT code can't add it with our PAW files that hold 4f electrons in the core."], "caution": "The crystal's structure or ground state is in some doubt; see the notes after the results.", "values": {"gap_slope_with_pressure_meV_per_GPa": -20.2, "gap_slope_with_log_volume_eV": 1.42, "least_direct_gap_slope_with_log_volume_eV": 2.24, "hydrostatic_bulk_modulus_GPa": 70.2}, "structure": {"cell": {"a": 3.858, "c": 8.976}, "sites": [["Dy", "1a", 0, 0, 0], ["Bi", "2h", 0.5, 0.5, 0.2771], ["O", "4i", 0, 0.5, 0.1534], ["Cl", "1b", 0, 0, 0.5]], "relaxed_in": "r²SCAN", "starting_structure": "a measured one from the Crystallography Open Database"}, "ground_state": {"method": "r²SCAN", "program": "our DFT code", "energy_above_hull_meV_per_atom": 0, "band_gap_eV": 1.88, "band_gap_with_spin_orbit_eV": 1.72, "magnetic_order_without_4f_moments": "none"}, "notes_on_the_results": {"notes": ["With 2% less and more volume (steps of 0.02 in ln V), and the shape and atoms relaxed, the pressure changes by +1.49 and −1.32 GPa, which is a bulk modulus of 70.2 GPa. Each 1% of volume changes a by 0.18% and c by 0.65%.", "The r²SCAN gap changes by −27 meV when squeezed and by +30 meV when stretched, so dE/d ln V is 1.42 eV and dE/dP is −20.2 meV per GPa.", "The least direct gap changes by −46 meV when squeezed and by +44 meV when stretched, so its dE/d ln V is 2.24 eV and its dE/dP is −31.9 meV per GPa.", "The remaining notes are on the crystal's structure and ground state.", "The ground state's band edges weren't searched for again with spin–orbit coupling, so its gap with that may be too wide."]}, "run_times": {"this_property": ["Our DFT code, r²SCAN relaxation in a fixed cell, 5 runs (8 atoms, 294 k-points): from 11 s (1 step) to 34 s (4 steps) on 4 vCPUs (AMD EPYC), summing to 96 s.", "Our DFT code, r²SCAN single point with band energies, 3 runs (8 atoms, 72 k-points, bands at 25 k-points): 12 s each on 4 vCPUs (AMD EPYC), summing to 36 s.", "Together these used 8.8 vCPU-minutes."]}}